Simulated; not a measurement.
{"formula": "Li2CaSi", "space_group": "Pmmn", "property": "plasma frequency and Fermi velocity", "method": {"name": "r²SCAN", "program": "The DFT code and BoltzTraP2 26.3.1", "known_error": "In our tests on 28 metals, its plasma frequencies missed the measured ones by 13% in the median and were mostly too high, most of all in the magnets Fe and FeSn, at 1.7 and 2.6 times the measured."}, "notes": ["BoltzTraP2 interpolated the bands from 3696 irreducible k-points. The sums over the Fermi surface are at 300 K, without spin–orbit coupling. The plasma frequency is Drude's, unscreened. All electrons are taken to have one mean free path λ, which isn't calculated. Correlations that make electrons heavier are left out."], "caution": "Some of these results are doubtful; see the notes after them.", "structure": {"origin_choice": 2, "cell": {"a": 4.579, "b": 5.75, "c": 6.31}, "sites": [["Li", "4e", 0.25, 0.0264, 0.0994], ["Ca", "2a", 0.25, 0.25, 0.5684], ["Si", "2b", 0.25, 0.75, 0.7608]], "relaxed_in": "r²SCAN", "starting_structure": "a calculated one from the Open Quantum Materials Database"}, "values": {"plasma_frequency_eV": 1.33, "rms_fermi_velocity_1e5_m_per_s": 3.53, "resistivity_times_mean_free_path_1e-16_ohm_m2": 105, "lowest_plasma_frequency_eV": 1.11, "highest_plasma_frequency_eV": 1.55, "resistivity_times_mean_free_path_along_best_axis_1e-16_ohm_m2": 68.8, "resistivity_times_mean_free_path_along_worst_axis_1e-16_ohm_m2": 188}, "ground_state": {"method": "r²SCAN", "program": "dft", "energy_above_hull_meV_per_atom": 0, "magnetic_order": "none"}, "notes_on_the_results": {"notes": ["The plasma frequency is 1.55 eV along a, 1.30 along b and 1.11 along c, with a root mean square of 1.33. On their own k-mesh, these sums have 0.11 states per eV and atom at the Fermi level.", "The resistivity times λ is 68.8 × 10⁻¹⁶ Ω m² along a, 115 along b and 188 along c, with a harmonic mean of 105.", "In this method it has few carriers, whose number rests on a slight overlap of the bands, so these figures are only rough.", "The remaining notes are on the crystal's structure and ground state.", "Only estimates put some other structures of this formula higher, so one may still be lower. They rest partly on a stored DFT result in the DFT code's r²SCAN+rVV10, shifted by a fit to the scale of the DFT code's r²SCAN, and partly on a structure that a learned potential relaxed, and DFT didn't."]}, "run_times": {"this_property": ["r²SCAN single point with band energies (8 atoms, 280 k-points, bands at 90 k-points): 17 s on 4 vCPUs (Intel Xeon).", "r²SCAN single point with band energies, 8 runs (8 atoms, 280 k-points): from 6 s (bands at 216 k-points) to 23 s (bands at 3,696 k-points) on 16 vCPUs, summing to 81 s.", "BoltzTraP2, band interpolation and Boltzmann transport, 4 runs (8 atoms, 5 bands): from 6 s (90 irreducible k-points) to 11 s (1,408 irreducible k-points) on 4 vCPUs (AMD EPYC), summing to 29 s.", "BoltzTraP2, band interpolation and Boltzmann transport (8 atoms, 5 bands, 3,696 irreducible k-points): 47 s on 32 vCPUs (AMD EPYC).", "Together these used 50 vCPU-minutes."]}}